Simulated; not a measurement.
{"formula": "BaSrSi4O4N4", "space_group": "P1", "property": "piezoelectric response", "method": {"name": "r²SCAN, from the Berry phases and stresses of strained cells, the Born charges and the vibrations at Γ, at 0 K", "program": "dft", "known_error": "In our tests of r²SCAN on three crystals like wurtzite, d₃₃ was 2 to 20% from the measured one, and a soft crystal's coefficients, or those whose electrons' and atoms' parts largely cancel, can be much further off."}, "notes": ["The coefficients are the independent ones of one domain, in Voigt's notation, with x along a and y in the plane of a and b. e is for a held strain, and d for a free crystal. Both change sign in the inverted crystal.", "The remaining notes are on the crystal's structure and ground state.", "The gap in r²SCAN is typically 20 to 30% too narrow, by our tests."], "structure": {"cell": {"a": 7.294, "b": 7.283, "c": 7.281, "alpha": 82.16, "beta": 80.98, "gamma": 81.03}, "sites": [["Ba", "1a", 0, 0, 0], ["Ba", "1a", 0.1111, 0.9918, 0.474], ["Sr", "1a", 0.1237, 0.47, 0.9653], ["Sr", "1a", 0.9845, 0.5264, 0.5078], ["Si", "1a", 0.4462, 0.6519, 0.2044], ["Si", "1a", 0.4553, 0.1535, 0.7071], ["Si", "1a", 0.4552, 0.5555, 0.606], ["Si", "1a", 0.4639, 0.0611, 0.1043], ["Si", "1a", 0.6446, 0.878, 0.4262], ["Si", "1a", 0.656, 0.3803, 0.9258], ["Si", "1a", 0.6578, 0.7761, 0.8298], ["Si", "1a", 0.661, 0.2815, 0.3327], ["O", "1a", 0.2266, 0.668, 0.1828], ["O", "1a", 0.2336, 0.1782, 0.6967], ["O", "1a", 0.2369, 0.6387, 0.6439], ["O", "1a", 0.2502, 0.1606, 0.1336], ["O", "1a", 0.8608, 0.8371, 0.3371], ["O", "1a", 0.8718, 0.3526, 0.8314], ["O", "1a", 0.8796, 0.3053, 0.3195], ["O", "1a", 0.8802, 0.7854, 0.7993], ["N", "1a", 0.493, 0.8643, 0.2671], ["N", "1a", 0.5046, 0.3628, 0.768], ["N", "1a", 0.5114, 0.4837, 0.384], ["N", "1a", 0.5216, 0.9839, 0.8848], ["N", "1a", 0.5946, 0.1, 0.4995], ["N", "1a", 0.5939, 0.5999, 1.0015], ["N", "1a", 0.601, 0.7184, 0.6216], ["N", "1a", 0.6201, 0.2155, 0.1205]], "relaxed_in": "r²SCAN", "starting_structure": "a calculated one from the Alexandria database"}, "values": {"largest_longitudinal_e_C_per_m2": 0.33, "largest_longitudinal_d_pC_per_N": 6.8, "largest_shear_d_pC_per_N": 11.5, "size_of_hydrostatic_d_pC_per_N": 2.9, "largest_longitudinal_g_mV_m_per_N": 65.1, "largest_thickness_coupling_k2_percent": 0.8, "largest_shear_thickness_coupling_k2_percent": 2.3, "largest_clamped_film_e31f_C_per_m2": 0.43, "largest_harvesting_figure_GPa": 1.9, "e_C_per_m2": {"e11": 0.01, "e12": -0.04, "e13": 0.06, "e14": 0.0, "e15": -0.11, "e16": 0.1, "e21": -0.02, "e22": 0.15, "e23": 0.09, "e24": 0.01, "e25": -0.01, "e26": -0.16, "e31": 0.0, "e32": -0.14, "e33": -0.18, "e34": -0.01, "e35": 0.19, "e36": 0.0}, "d_pC_per_N": {"d11": -0.1, "d12": -0.7, "d13": 1.0, "d14": 0.4, "d15": -6.5, "d16": 5.1, "d21": -1.0, "d22": 1.9, "d23": 0.8, "d24": 1.7, "d25": 1.1, "d26": -6.2, "d31": 1.2, "d32": -1.1, "d33": -2.5, "d34": -2.5, "d35": 9.5, "d36": -1.9}}, "ground_state": {"method": "r²SCAN", "program": "dft", "energy_above_hull_meV_per_atom": 2, "magnetic_order": "none"}, "notes_on_the_results": {"notes": ["Elastic constants, with the atoms free and no field: C₁₁ = 197, C₁₂ = 72.1, C₁₃ = 63.8, C₂₂ = 236, C₂₃ = 28.4, C₃₃ = 238, C₄₄ = 76.3, C₅₅ = 36.4 and C₆₆ = 44.0 GPa, among others.", "The longitudinal e is largest in size along (x, y, z) = (−0.52, −0.09, 0.85), at −0.33 C/m². Of that, +0.10 comes from the electrons with the atoms held, and −0.43 from the atoms' shifts, to which the vibration at 110 cm⁻¹ (30% Sr, 23% O, 21% Ba, 16% Si and 11% N, by kinetic energy) gives −0.32.", "A plate's most nearly longitudinal thickness vibration has a coupling k² of up to 0.8%, with the plate's normal along (x, y, z) = (−0.66, −0.05, 0.75). Along it, the static permittivity with the cell held is 11.3, and the stiffness against stretching is 131 GPa. A shear thickness vibration's k² is up to 2.3%, with the normal along (x, y, z) = (−0.96, 0.18, 0.21). Its motion is along (x, y, z) = (0.03, −0.55, 0.83), with an e of 0.20 C/m² in size and a stiffness at zero field of 19.1 GPa. The static permittivity along that normal is 9.8.", "In a film that its substrate holds in the plane, the transverse coefficient e₃₁,f, which is the charge on its faces for a stretch in the plane, is up to 0.43 C/m² in size, with the film's normal along (x, y, z) = (−0.80, 0.17, 0.58). With that normal, e₃₁,f is +0.43 C/m² for a stretch along (x, y, z) = (0.53, −0.25, 0.81), against −0.02 for one across that. Of the +0.43, −0.24 comes from the electrons with the atoms held, and +0.67 from the atoms' shifts, to which the vibration at 110 cm⁻¹ (30% Sr, 23% O, 21% Ba, 16% Si and 11% N, by kinetic energy) gives +0.76. The harvesting figure e₃₁,f²/ε is up to 1.9 GPa, with the normal along (x, y, z) = (−0.82, 0.17, 0.55), where the film's relative permittivity is 10.8.", "In size, the largest longitudinal d is 6.8 pC/N, along (x, y, z) = (−0.58, 0.00, 0.81). The largest voltage coefficient g of a plate with electrodes on its faces, which is d over the free crystal's permittivity, both along its normal, is 65.1 mV m/N, along (x, y, z) = (−0.62, 0.00, 0.79). The largest shear coefficient of any cut is 11.5 pC/N in size, with the field along (x, y, z) = (−0.87, 0.34, 0.36), and the shear in a plane that contains the field. The hydrostatic coefficient, which is the polarisation that an equal pressure on all sides gives, is 2.9 pC/N in size."]}, "run_times": {"this_property": ["r²SCAN DFPT Γ-point phonons, permittivity and Born charges with their ground state (28 atoms, 36 k-points, further k-points of its own for the field's response): 3.7 min on 16 vCPUs (Intel Xeon).", "r²SCAN single point with Berry-phase polarisation, 13 runs (28 atoms, 4×4×4 k-mesh): 9 to 25 s each on 16 vCPUs, summing to 3.6 min.", "Together these used 2.0 vCPU-hours."]}}